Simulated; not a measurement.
{"material": "A free film of tetragonal (P4₂/nmc) HfO2 with (110) faces, 4 layers of cations thick, at its crystal's own lattice, bare", "series": ["A free film of tetragonal (P4₂/nmc) HfO2 with (110) faces, at its crystal's own lattice, bare. What changes is the thickness.", "A free film of HfO2 with faces that come from the fluorite cube's {100}, 4 layers of cations thick, at its crystal's own lattice, bare. What changes is the phase and its face.", "A free film of a compound in the phase tetragonal (P4₂/nmc) with (110) faces, 4 layers of cations thick, at its crystal's own lattice, bare. What changes is the compound.", "A free film of tetragonal (P4₂/nmc) HfO2 with (110) faces, 4 layers of cations thick, bare. What changes is the strain.", "A free film of tetragonal (P4₂/nmc) HfO2 with (110) faces, 4 layers of cations thick, at its crystal's own lattice, with both faces ended alike. What changes is the ending."], "method": "Plane-wave PAW DFT in VASP 6.6.1, with static nuclei and a 600 eV cutoff, on a neutral periodic film of Hf8O16 with 14 Å of vacuum and a dipole correction. It was cut from the crystal's r²SCAN+rVV10 structure (indexed on a cell of 3.565, 3.565 and 5.157 Å at 90.0°, 90.0° and 90.0°), with a face of 5.042 × 5.157 Å at 90.0°. Energies are on a 2×2 k-mesh that is shifted off Γ. Levels are on a 2×2 one with Γ, which can miss a band's edge, and so are HSE06's energies, as differences from r²SCAN+rVV10's. One-shot HSE06 is HSE06's energy and levels on r²SCAN+rVV10's orbitals, without self-consistency. There is no vibrational energy, substrate or electrode. The learned potential PET-MAD, with an electrostatic term of ours, relaxed 146 arrangements of a face on 1 cut between the layers of cations, with the inside held, and then 62 whole films. It also relaxed 16 starts made from the forms that like films take at another thickness or strain, in a smaller cell or in a like compound. With steps from PET-MAD, r²SCAN+rVV10 relaxed 4 structures, and this is the lowest that keeps the phase. The others ended -1.28, -1.28 and -2.71 eV from it. No larger cell was searched, and no other phase unless this film or a like one fell into it. It was held to the symmetry that it was cut with. The other functionals' values are single points on that structure and on its crystal's. By our own marks, a film keeps its phase if at most a twentieth of its middle layers' bonds break, as few are new, and as vectors they lie within 0.3 Å of the crystal's on average, and keep 40% of the differences between their lengths. A bond that moves by over 1.2 Å counts as broken.", "known_errors": ["r²SCAN+rVV10's bare surface energies, as means over Wulff shapes, against 17 measured on oxides, nearly all by calorimetry on powders: 28% off on average (our mark is 25%), and 7 are too large in size; the changes between them are 79% off (mark 50%), and 37 of 49 go the right way. This missed our marks. The measurements disagree too: monoclinic ZrO2 has 3.45 J/m² by its heat of solution (Radha et al., 2009), and 1.93 by that of adsorbing water (Drazin and Castro, 2015).", "r²SCAN+rVV10's shifts of the outer atoms, against 18 from diffraction on TiO2, Al2O3, MgO and ZnO: 64% off on average (our mark is 40%), and 12 are too large in size; 16 of 18 have the right sign. This missed our marks.", "The crystals' ionisation energies in HSE06, one-shot or self-consistent, against 9 from photoemission on oxides and GaN: 7% off on average (our mark is 10%), and 3 are too large in size; the changes between them are 71% off (mark 50%), and 24 of 27 go the right way. This missed our marks.", "A search with twice the effort, from another seed, found a lower form, by over 0.02 J/m², in 0 of 40 bare films that keep their phase. The largest gain was 0.00 J/m², or 0% of their mean surface energy.", "The records give the forms so found, but a film with no such start may have missed as much.", "In PBEsol, Quantum ESPRESSO's energies for each area differ from VASP's by 1.1% on average, in 82 of our bare films.", "On average over the 348 of our bare HfO2 films that had both, one-shot HSE06 differs from self-consistent HSE06 by 0.3% in the energy for each area, +0.05 eV (+0.6%) in the ionisation energy and +0.13 eV (+2.5%) in the gap.", "Another code, our DFT code, with its own PAW files, puts the polar, antipolar and tetragonal crystals' r²SCAN+rVV10 energies over the monoclinic's within 2.1 meV per cation of VASP's, and within 3.5%."], "thickness_at_the_crystal's_density_nm": 1.01, "r²SCAN+rVV10_phase": "Of the 48 bonds that its middle has as cut, it has broken 0, and it has made 0 new. As vectors they lie 0.24 Å from the crystal's, and have 106% of the differences between their lengths. The coordination there is 6.2. So it keeps its phase, but only while its symmetry is held. Without its symmetry, the lowest film that was found lies 2.71 eV a cell (338 meV per cation) lower in r²SCAN+rVV10, at the same lattice. Of the 48 bonds that that one's middle has as cut, it has broken 6, and it has made 0 new. As vectors they lie 0.63 Å from the crystal's, and have 26% of the differences between their lengths. The coordination there is 6.1. So it has left its phase, as it was cut. Of the compound's crystals that we calculated, each turned and strained to fit, the nearest to its middle is monoclinic (P2₁/c), with the atoms a root-mean-square 0.27 Å off, and the next is non-polar orthorhombic (Pbcn), at 0.31 Å. That is no close fit.", "energies": {"about": "The film's energy over that of its crystal, for the area of its two faces, so it's their mean.", "surface_energy_J_per_m2": {"r²SCAN+rVV10": 2.519, "r²SCAN": 2.238, "PBEsol": 2.147, "LDA": 2.469, "one-shot HSE06": 2.101, "HSE06": 2.096, "spread_as_percent_of_the_main_value": 17}, "the_compound's_usual_phase": "monoclinic (P2₁/c)", "the_film's_energy_over_that_phase's_crystal_meV_per_cation": {"r²SCAN+rVV10": 1149.8, "r²SCAN": 1055.7, "PBEsol": 1006.1, "LDA": 1116.3, "one-shot HSE06": 1007.8, "HSE06": 1005.2}, "its_own_crystal's_part_of_that_meV_per_cation": {"r²SCAN+rVV10": 127.8, "r²SCAN": 147.5, "PBEsol": 134.8, "LDA": 114.6, "one-shot HSE06": 155.5, "HSE06": 154.7}}, "r²SCAN+rVV10_stress": {"about": "The film's stress beyond its crystal's, as the mean of its two faces. It's positive where a face would shrink, and x is along the cell's first axis.", "surface_stress_N_per_m": {"xx": 4.29, "yy": 4.36, "xy": 0.02}}, "levels_eV": {"the_top's_vacuum_over_the_bottom's": {"r²SCAN+rVV10": 0.0, "r²SCAN": 0.0, "PBEsol": 0.0, "LDA": 0.0, "HSE06": 0.0}, "about_the_edges": "Against the vacuum beside each face. The film's own edges are its last filled and first empty levels, wherever in the film they lie. The crystal's edges are those of the bulk, placed by the mean potential at the middle layers' cations, so they leave out surface states and confinement.", "the_film's_own_edges": {"r²SCAN+rVV10": {"top": {"ionisation_energy": 7.45, "electron_affinity": 3.71}, "bottom": {"ionisation_energy": 7.45, "electron_affinity": 3.71}, "gap": 3.74}, "one-shot HSE06": {"top": {"ionisation_energy": 8.2, "electron_affinity": 3.28}, "bottom": {"ionisation_energy": 8.2, "electron_affinity": 3.28}, "gap": 4.92}, "HSE06": {"top": {"ionisation_energy": 8.17, "electron_affinity": 3.38}, "bottom": {"ionisation_energy": 8.17, "electron_affinity": 3.38}, "gap": 4.79}}, "the_crystal's_edges": {"r²SCAN+rVV10": {"top": {"ionisation_energy": 8.35, "electron_affinity": 3.18}, "bottom": {"ionisation_energy": 8.35, "electron_affinity": 3.18}, "gap": 5.17}, "one-shot HSE06": {"top": {"ionisation_energy": 9.06, "electron_affinity": 2.71}, "bottom": {"ionisation_energy": 9.06, "electron_affinity": 2.71}, "gap": 6.34}, "HSE06": {"top": {"ionisation_energy": 9.09, "electron_affinity": 2.84}, "bottom": {"ionisation_energy": 9.09, "electron_affinity": 2.84}, "gap": 6.24}}}, "r²SCAN+rVV10_structure": {"about": "Coordinations are Hoppe's effective ones, with their weighted bond lengths. An anion's charge is Bader's, with its hydrogens'. A face's anions are those down to 1.2 Å under its outer layer of cations.", "space_group_within_0.05_A": "P222_1", "its_cut_leaves_two_like_faces": true, "the_crystal": {"coordination": 6.8, "bond_A": 2.143, "bader_charge_e": 2.67, "anions": ["8 O on 4 cations at 2.21 Å, -1.33 e"]}, "layers_of_cations_from_the_top": {"coordination": [5.0, 6.2, 6.2, 5.0], "bond_A": [2.072, 2.134, 2.134, 2.072], "bader_charge_e": [2.59, 2.66, 2.66, 2.59]}, "spacings_between_them_A": [2.592, 2.554, 2.592], "their_changes_from_the_crystal's_percent": [2.8, 1.3, 2.8], "each_face's_anions_and_any_foreign_ones_inside": {"top": ["2 O on 2 cations at 2.04 Å, -1.27 e", "2 O on 3 cations at 2.12 Å, -1.33 e"], "bottom": ["2 O on 2 cations at 2.04 Å, -1.27 e", "2 O on 3 cations at 2.12 Å, -1.33 e"]}, "cell_A": [[5.042, 0.0, 0.0], [0.0, 5.157, 0.0], [0.0, 0.0, 23.6]], "fractional_positions": {"O": "0.7532 0.7447 0.7041; 0.2468 0.2553 0.7041; 0.2566 0.7908 0.6216; 0.7434 0.2092 0.6216; 0.2695 0.3051 0.5972; 0.7305 0.6949 0.5972; 0.7500 0.2951 0.5000; 0.7500 0.8203 0.5000; 0.2500 0.1797 0.5000; 0.2500 0.7049 0.5000; 0.2305 0.3051 0.4028; 0.7695 0.6949 0.4028; 0.2434 0.7908 0.3784; 0.7566 0.2092 0.3784; 0.7468 0.7447 0.2959; 0.2532 0.2553 0.2959", "Hf": "0.0000 0.0000 0.6678; 0.5000 0.5000 0.6601; 0.5000 0.0000 0.5576; 0.0000 0.5000 0.5506; 0.5000 0.5000 0.4494; 0.0000 0.0000 0.4424; 0.0000 0.5000 0.3399; 0.5000 0.0000 0.3322"}}, "run_times": ["a crystal's r²SCAN+rVV10 relaxation in VASP, with steps from PET-MAD, 6 runs (12 atoms): 264 to 519 s each on 8 vCPUs (AMD EPYC).", "a search of the faces with the learned potential PET-MAD, 2 runs (24 atoms): 313 to 532 s each on 16 vCPUs (AMD EPYC, Intel Xeon).", "a film's r²SCAN+rVV10 relaxation in VASP, with steps from PET-MAD, 4 runs (24 atoms): 248 to 1,587 s each on 16 vCPUs (AMD EPYC).", "relaxations with the learned potential PET-MAD, 2 runs (24 atoms): 49 s each on 8 vCPUs (AMD EPYC, Intel Xeon).", "a film's single points in VASP, in r²SCAN+rVV10, r²SCAN, PBEsol and the LDA, with Bader's charges by critic2 (24 atoms): 320 s on 16 vCPUs (AMD EPYC).", "a film's one-shot HSE06 single point in VASP, after one in r²SCAN+rVV10 (24 atoms): 171 s on 16 vCPUs (AMD EPYC).", "a film's HSE06 single point in VASP, after one in r²SCAN+rVV10 (24 atoms): 948 s on 16 vCPUs (AMD EPYC).", "a crystal's single points in VASP, in r²SCAN+rVV10, r²SCAN, PBEsol and the LDA, with Bader's charges by critic2, 2 runs (12 atoms): 212 to 288 s each on 8 vCPUs (AMD EPYC).", "a crystal's one-shot HSE06 single point in VASP, after one in r²SCAN+rVV10, 3 runs (12 atoms): 132 to 157 s each on 8 vCPUs (AMD EPYC).", "a crystal's HSE06 single point in VASP, after one in r²SCAN+rVV10 (12 atoms): 391 s on 16 vCPUs (Intel Xeon).", "a crystal's HSE06 single point in VASP, after one in r²SCAN+rVV10, 2 runs (12 atoms): 583 to 947 s each on 32 vCPUs (AMD EPYC).", "a crystal's r²SCAN+rVV10 relaxation in VASP, with steps from PET-MAD, 3 runs (12 to 24 atoms): 415 to 482 s each on 16 vCPUs (AMD EPYC).", "a crystal's single points in VASP, in r²SCAN+rVV10, r²SCAN, PBEsol and the LDA, with Bader's charges by critic2 (12 atoms): 176 s on 16 vCPUs (AMD EPYC)."]}